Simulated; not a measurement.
{"formula": "FeAlF5", "space_group": "Immm", "property": "magnetic ordering temperature, exchange couplings and magnons", "method": {"name": "r²SCAN+U (U = 2.5 eV on Fe) fit to collinear orders' energies, with a classical Monte Carlo", "program": "The DFT code and UppASD 6.0.2", "known_error": "On oxides and fluorides with a U it was mostly too low, and came within a quarter of the measured ordering temperature for 7 of 9 in our first test but only 1 of 11 in a second, where it gave 0.1 to 2 times the measured one, and it was far too high for a ferromagnetic iodide."}, "notes": ["These values belong to the calculated collinear order, which may well not be the real one, and another order would have others.", "The couplings are from the energies of collinear orders, with the relaxed crystal held. 20 runs were made, in cells of up to 28 atoms. The k-meshes have 30 to 80 points.", "The model leaves out anisotropy, which can hold a collinear order against a small gain.", "The Curie–Weiss temperature is much rougher than an ordering temperature, and can have the wrong sign where couplings compete.", "A coupling's neighbours are the number of such pairs that an atom of its first site has, on average.", "With the same couplings, quantum spins S would have mean-field and Curie–Weiss temperatures (S + 1)/S times as large as these classical ones.", "With a U the couplings and magnons may still be too strong. Classical spins order too low, which can hide that in the temperature.", "The remaining notes are on the crystal's structure and ground state.", "In our tests on five chlorides and bromides, the gap in r²SCAN with a U was up to 1.5 eV too narrow. We have tested no fluoride, whose gap may be several eV too narrow.", "r²SCAN+U can choose the wrong magnetic order, or give one to a crystal that really has none."], "caution": "Some of these results are doubtful; see the notes after them.", "values": {"neel_temperature_K": null, "mean_field_temperature_K": null, "curie_weiss_temperature_K": -3.9, "model_keeps_the_order": false, "magnon_bandwidth_meV": null, "mean_spins_with_what_they_induce_μB": {"Fe": 4.0}, "chief_couplings": [{"pair": "Fe–Fe", "distance_Å": 3.56, "neighbours": 2, "spins": "opposed", "J_meV": -0.32}, {"pair": "Fe–Fe", "distance_Å": 5.17, "neighbours": 8, "spins": "half opposed", "J_meV": -0.04}, {"pair": "Fe–Fe", "distance_Å": 6.21, "neighbours": 2, "spins": "parallel", "J_meV": -0.01}, {"pair": "Fe–Fe", "distance_Å": 7.13, "neighbours": 2, "spins": "parallel", "J_meV": -0.01}, {"pair": "Fe–Fe", "distance_Å": 7.16, "neighbours": 4, "spins": "opposed", "J_meV": 0.0}, {"pair": "Fe–Fe", "distance_Å": 7.22, "neighbours": 8, "spins": "half opposed", "J_meV": 0.0}]}, "structure": {"cell": {"a": 3.563, "b": 6.206, "c": 7.476}, "sites": [["Fe", "2a", 0, 0, 0], ["Al", "2c", 0.5, 0.5, 0], ["F", "2d", 0.5, 0, 0.5], ["F", "4h", 0, 0.2926, 0.5], ["F", "4i", 0, 0, 0.2605]], "relaxed_in": "r²SCAN+U (U = 2.5 eV on Fe)", "starting_structure": "a measured one from the Crystallography Open Database"}, "ground_state": {"method": "r²SCAN+U", "program": "dft", "energy_above_hull_meV_per_atom": 15, "magnetic_order": "antiferromagnetic"}, "notes_on_the_results": {"notes": ["They are fitted to E = −Σ J e·e over pairs of unit vectors, so a positive J favours parallel spins. There are 7 couplings, out to 7.5 Å, which take in those of longer bonds. Of the couplings, 1 is too small to tell from none, and taken as none. The fit misses the energies by 0.00 meV per spin, where those energies span 0.84 meV per spin.", "All of one atom's couplings add up to: Fe +0.60 meV. In such a sum each counts as positive where it favours this order. In the model, parallel spins lie 0.81 meV per spin above this order, with the structure held.", "Cooled in UppASD, the model ends in a spiral or canted state, 0.03 meV per spin below this order. That gain is 9.8% of the cooled state's energy. In that state the Fe–Fe pairs at 5.17 Å that are opposed in this order have a mean cosine of 0.00, and the Fe–Fe pairs at 5.17 Å that are parallel in this order have a mean cosine of 0.00.", "In a classical Monte Carlo (UppASD) the cooled state orders at 0.49 K, against 2.6 K in mean field. Since that state isn't the collinear order that was calculated, neither of its temperatures is given as a value. Its layers or chains are hardly coupled, or their couplings cancel, and a lone layer or chain of such spins never quite orders. So the Monte Carlo's figure is only an estimate: the temperature at which the order spreads across the finite sample that was simulated, or across one of its layers. Whether and where the real crystal orders would depend on its anisotropy and on quantum fluctuations, which are left out."]}, "run_times": {"this_property": ["r²SCAN+U single point, 14 runs (spin-polarised): from 11 s (14 atoms, 60 k-points) to 1.8 min (28 atoms, 32 k-points) on 4 vCPUs, summing to 7.8 min.", "r²SCAN+U single point, 6 runs (28 atoms, 30 k-points, spin-polarised): 8 to 27 s each on 16 vCPUs, summing to 98 s.", "UppASD, classical Heisenberg Monte Carlo temperature scan with the model's ground state (2 spins and 26 couplings per cell, supercells of some thousands of spins): 31 s on 16 vCPUs (Intel Xeon).", "Together these used 66 vCPU-minutes."]}}